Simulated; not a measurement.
{"formula": "CoNi2Pd", "space_group": "R3m", "property": "magnetic ground state among collinear orders", "method": {"name": "r²SCAN", "program": "dft", "known_error": "On metals of V to Ni other than oxides and halides in our tests, it told rightly whether a magnet has a net moment or is an antiferromagnet in 82 of 96, made strong magnets' net moments 14% too large on average, and gave moments to 13 of 22 that have no magnetic order. Its competing phases and elements may have used any of our builds. Put on one zero, their energies agreed within 0.13 meV per atom in nine of ten, but about one magnetic run in fifty ended in another state."}, "notes": ["The moments are spins alone, and a site's is that within a sphere whose radius is about 0.4 of its atom's shortest bond.", "A label such as Ni1 counts that element's sites, in the structure's order.", "Moments that are too large can reverse the polarisation's sign, as they do in iron.", "r²SCAN puts the magnetic metals Cr, Fe and Co too low in energy beside many of their compounds, so one that has been made can seem unstable, most of all where that element is among its competing phases.", "In our tests r²SCAN made most magnetic metals' net moments too large, a few by over half. A weak moment can be several times too large, and even a large one may not be real."], "caution": "Some of these results are doubtful; see the notes after them.", "values": {"magnetic_order": "ferromagnetic", "kind_of_order_is_decided_in_this_method": true, "net_moment_μB_per_formula_unit": 3.7, "magnetisation_T": 0.91, "site_moments_μB": {"Co": 2.09, "Ni1": 0.88, "Ni2": 0.86, "Pd": 0.17}, "spin_polarisation_at_fermi_level_percent": -67, "list_of_orders": [{"order": "parallel spins", "energy_meV_per_magnetic_atom": 0}, {"order": "spins opposed in none of the Co–Ni2 pairs at 2.43 Å, none at 3.54 Å and 1/3 of the Ni1–Ni2 pairs at 4.64 Å", "energy_meV_per_magnetic_atom": 4.1}, {"order": "spins opposed in 1/3 of the Co–Ni2 pairs at 2.43 Å, all at 3.54 Å and 5/9 of the Ni1–Ni2 pairs at 4.64 Å (0.5 μB on Ni)", "energy_meV_per_magnetic_atom": 154}]}, "structure": {"cell": {"a": 2.579, "c": 24.707}, "sites": [["Co", "3a", 0, 0, 0], ["Ni", "3a", 0, 0, 0.2553], ["Ni", "3a", 0, 0, 0.4112], ["Pd", "3a", 0, 0, 0.8332]], "relaxed_in": "r²SCAN", "starting_structure": "a calculated one from the Alexandria database"}, "ground_state": {"method": "r²SCAN", "program": "dft", "energy_above_hull_meV_per_atom": 87}, "notes_on_the_results": {"notes": ["By their coarse meshes of k-points, the list's energies can be several meV off.", "The polarisation is averaged over about 0.1 eV, and is negative since it favours the minority spin.", "This is the lowest state found from 17 collinear starts. The list's distances and energies, per Co or Ni atom, are from rougher runs with fewer k-points, on the structure relaxed from parallel spins. With the full k-points, and relaxed only where that promised a gain, the best other state lies 4.4 meV per Co or Ni atom higher. The list leaves out further states, from +161 up."]}}